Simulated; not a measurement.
{"title": "Dissociative adsorption, on bare Ir(111): SiHMe₃ dissociates at its bond to H", "sort": "dissociative adsorption", "process": "Steps of this sort occur in chemical vapour and atomic layer deposition. These molecules and this surface are one of many combinations that were calculated for comparison, and need not be a working process.", "equation": "SiHMe₃ → SiMe₃* + H*", "notation": "A star marks what is bound to the surface. Me is methyl.", "surface": "bare Ir(111)", "molecules": ["SiHMe₃, trimethylsilane"], "series": [{"series": "on several surfaces: SiHMe₃ dissociates at its bond to H", "what_changes": "the surface", "here": "bare Ir(111)"}, {"series": "on bare Ir(111): SiMe₃L dissociates at its bond to L", "what_changes": "the ligand L", "here": "H"}, {"series": "on bare Ir(111): a precursor of Si dissociates at its bond to H", "what_changes": "the rest of the precursor", "here": "SiHMe₃"}], "method": {"slab": "The slab was cut from the bulk crystal, with 4 atomic layers. The lowest 2 are held at the bulk's places. The cell has r²SCAN+rVV10's own lattice constants. For this record DFT relaxed all but the 32 held atoms of the slab's 64 (Ir₆₄), in a periodic cell of 10.84 by 10.84 Å at 120° (1.02 nm²) that is 25 Å high.", "dft": "Plane-wave PAW DFT in our DFT code, with a cutoff of 570 eV (around which the plane waves fade out), a 3×3 mesh of k-points shifted from Γ by 0.5 and 0.5 of a step, Gaussian smearing of 0.2 eV and a dipole correction. Each gas is one molecule in a box, at the same cutoff. Structures were converged on r²SCAN+rVV10's own forces, to 0.03 eV/Å unless a doubt says otherwise, by our optimiser, in which a learned potential only chooses the next point. Each energy is then a single point with a search for lower electronic states, magnetic ones included. The values in rev-vdW-DF2 and RPBE are such single points on r²SCAN+rVV10's structures, and not those methods' own minima or saddles. RPBE has no dispersion term, so can put a state that dispersion binds, as it does a large adsorbed molecule, far too high.", "search": "Paths were searched with the potential PET-MAD (PET-MAD-S 1.6, learned from r²SCAN without spin), with D3(BJ) added. From 3 choices of reacting atoms it relaxed 160 poses with the bonds half made, tried to climb from 25 of them to saddles, and drove the bonds from 20 other starts, and found 20 paths, repeats included. The choices were of these sorts: over one Ir atom; with the molecule's Si brought to an Ir atom bonded to nine Ir, and its H to an Ir atom bonded to nine Ir; with only the ligand brought to an Ir atom bonded to nine Ir. A second learned potential made 84 further searches for saddles and relaxed 200 poses of the adsorbed gas. One of the lowest paths was then tried in DFT. A lower path, or another reaction altogether, may exist. Any barrier between the gas and the path's start wasn't searched for in DFT.", "zero_point_terms": "They are harmonic, from the vibrations of 15 atoms at and around the reacting bonds, with all the others held. Each is for r²SCAN+rVV10's own states, and needn't suit a method whose value is between others."}, "known_errors": ["This sort of step missed our check against measurements. Against 10 barriers from the gas to the dissociation of H₂, CH₄ and NH₃ on elemental metals, derived from experiments, r²SCAN+rVV10 was off by 0.34 eV on average (55% of their mean size), and too low in 9. Of 24 differences over 0.3 eV between those cases, r²SCAN+rVV10 had the right sign in 24, and was off by 0.26 eV (35%) on average. Most of the references are for a rigid face, where ours relaxes. That of H₂ on Ru is on the way in from the gas, where ours is a later saddle. No precursor was checked.", "In 97 random steps of this kind, searched with one potential, a second search with twice the tries found a path more than 0.1 eV lower, or one with no barrier, in 16, where barriers averaged 0.9 eV. Three slower ones hadn't ended, and neither search can find a mechanism that wasn't among its routes.", "On our structures, mostly of non-metals, VASP's single points repeated 133 of r²SCAN+rVV10's barriers to 0.008 eV on average (1% of their mean size), and 159 reaction energies to 0.012 eV (1%). A finer k-mesh moved such values by under 0.01 eV on average (under 1%), and by 0.17 eV at most.", "Energies are electronic ones, extrapolated to no smearing, with no zero-point, thermal or entropy terms and no spin–orbit coupling. They hold for this slab and coverage, and the slab's size wasn't varied for this case."], "reacting_bonds": {"site_and_mechanism": "with only the ligand brought to an Ir atom bonded to nine Ir", "bonds_to_break": ["Si65–H66"], "pairs_that_the_search_drew_together": ["H66–Ir52"]}, "outcome": "No barrier was found along this path. DFT followed it downhill to the reacted state. It starts 0.28 eV below the reactants apart, with the gas's nearest atom 3.3 Å from one of the surface's.", "values": [{"quantity": "barrier from the path's start to its end", "definition": "No saddle was found, in r²SCAN+rVV10. The other methods didn't test that.", "eV": {"r²SCAN+rVV10": 0.0}}, {"quantity": "reaction energy", "definition": "The energy of the path's end less that of the reactants apart. It's negative where the step releases energy. The product is the minimum in which this path ends, and may not be the lowest.", "eV": {"r²SCAN+rVV10": -1.92, "rev-vdW-DF2": -1.57, "RPBE": -0.4}, "agreement": "The slab's 2 methods with dispersion agree on the sign, and span 0.35 eV, or 18% of r²SCAN+rVV10's value. RPBE, without dispersion, has the same sign as r²SCAN+rVV10.", "zero_point_term_to_add_eV": {"r²SCAN+rVV10": -0.05}}, {"quantity": "reaction energy to the lowest product found", "definition": "The same equation's energy, to the lowest product of a separate search over sites and conformers, which a learned potential proposed and DFT relaxed. No path to that product was calculated. This case's series take this value. Its route or site, before it relaxed: with only the ligand brought to an Ir atom bonded to nine Ir. In it Si65 is bonded to C67, C71, C75 and Ir49; H66 is bonded to Ir63, Ir52 and Ir64.", "eV": {"r²SCAN+rVV10": -2.02, "rev-vdW-DF2": -1.66, "RPBE": -0.46}, "agreement": "The slab's 2 methods with dispersion agree on the sign, and span 0.36 eV, or 18% of r²SCAN+rVV10's value. RPBE, without dispersion, has the same sign as r²SCAN+rVV10."}], "states": {"about": "All of these are r²SCAN+rVV10's, unless a key names another method. An atom's number is its place in the cell, and a bonded neighbour is any atom within about 1.3 times the sum of the covalent radii, which at a saddle can be a mere contact. Energies count from the surface before the step, with any arriving gas far away. Where a molecule has no bound empty level, its LUMO is a state of its box. A d band's centre is taken from 10 eV below the Fermi level to 5 eV above. The dipole is the whole cell's, and is positive where its positive end is on top.", "in_order": [{"state": "the surface before the step", "is": "a minimum", "bonded_neighbours_Å": {"Ir52": "9 Ir at 2.68 to 2.71"}, "bader_charges_e": {"Ir52": -0.07}, "work_function_eV": 5.63, "d_band_centres_from_the_fermi_level_eV": {"Ir52": -2.39}, "dipole_e_Å": 0.01}, {"state": "the arriving gas", "is": "a molecule of SiC₃H₁₀", "lengths_Å": {"Si65–H66": 1.49}, "bonded_neighbours_Å": {"Si65": "H66 1.49, C71 1.87, C75 1.87, C67 1.87", "H66": "Si65 1.49"}, "bader_charges_e": {"Si65": 2.9, "H66": -0.72}, "homo_lumo_gap_eV": {"r²SCAN+rVV10": 7.37}}, {"state": "the path's start", "is": "no minimum, but the point from which DFT's free relaxation began, as the potential's search placed it", "energy_eV": -0.28, "lengths_Å": {"Si65–H66": 1.5, "H66–Ir52": 3.32}}, {"state": "the path's end", "is": "a minimum", "energy_eV": -1.92, "lengths_Å": {"Si65–H66": 2.54, "H66–Ir52": 1.8}, "bonded_neighbours_Å": {"Ir52": "H66 1.80, Si65 2.43, 9 Ir at 2.69 to 2.86", "Si65": "C71 1.88, C67 1.88, C75 1.88, Ir52 2.43", "H66": "Ir52 1.80, Ir51 1.90, Ir63 1.90"}, "bader_charges_e": {"Ir52": -0.51, "Si65": 2.7, "H66": -0.11, "sum over the atoms from the gas": 0.44}, "work_function_eV": 5.07, "dipole_e_Å": 0.32, "other_bonds_since_the_reactants": "Ir51–H66, Ir52–Si65 and Ir63–H66 formed"}]}, "structures": {"about": "Positions in Å of the reacting groups and the atoms that hold them, with the vacuum along +z. The slab is periodic in its plane, so two bonded atoms may be printed a cell apart. The minima and saddles are r²SCAN+rVV10's.", "the path's start": "Ir51 2.71 1.57 12.57; Ir52 1.36 3.91 12.58; Ir63 0.00 1.57 12.57; Si65 0.80 4.83 17.15; H66 0.48 4.40 15.75; C67 0.13 6.56 17.43; H68 -0.94 6.54 17.67; H69 0.26 7.20 16.55; H70 0.65 7.03 18.27; C71 2.65 4.81 17.39; H72 3.07 3.81 17.26; H73 2.89 5.14 18.41; H74 3.17 5.49 16.71; C75 0.00 3.64 18.35; H76 0.39 2.63 18.24; H77 0.18 3.96 19.38; H78 -1.09 3.59 18.21", "the path's end": "Ir51 2.75 1.54 12.59; Ir52 1.36 3.97 12.77; Ir63 -0.03 1.54 12.59; Si65 1.32 4.37 15.16; H66 1.35 2.36 13.59; C67 1.21 6.16 15.71; H68 0.32 6.67 15.33; H69 2.08 6.75 15.41; H70 1.16 6.17 16.81; C71 2.88 3.65 15.92; H72 2.98 2.58 15.71; H73 2.85 3.79 17.00; H74 3.78 4.14 15.54; C75 -0.17 3.48 15.90; H76 -0.13 2.41 15.71; H77 -0.18 3.64 16.98; H78 -1.11 3.86 15.49"}, "run_times": ["search for the step's paths with the learned potential PET-MAD and D3(BJ) (78 atoms): 1,431 s on 16 vCPUs (AMD EPYC).", "first guesses at the step's saddles with the learned potential PET-MAD and D3(BJ) (78 atoms): 288 s on 16 vCPUs (AMD EPYC).", "searches for saddles and their ends with a learned potential, and not DFT, 2 runs (78 atoms): 11 to 12 s each on one shared H100.", "relaxations with a learned potential, and not DFT, 2 runs (78 atoms): 27 to 36 s each on one shared H100.", "checks of the proposed structures with the learned potential PET-MAD and D3(BJ), 2 runs (78 atoms): 21 to 52 s each on 8 vCPUs (AMD EPYC, Intel Xeon).", "r²SCAN+rVV10 relaxation in our DFT code, with the learned potential PET-MAD choosing the steps, 6 runs (64 to 78 atoms): 95 to 1,481 s each on 16 vCPUs (AMD EPYC, AMD EPYC 9755, Intel Xeon).", "r²SCAN+rVV10 single point in our DFT code, with a search for lower electronic states, 8 runs (64 to 78 atoms): 545 to 1,120 s each on 16 vCPUs (AMD EPYC, Intel Xeon).", "r²SCAN+rVV10 relaxation of a molecule in our DFT code, with the learned potential PET-MAD choosing the steps (14 atoms): 64 s on 8 vCPUs (AMD EPYC 9755).", "r²SCAN+rVV10 single point of a molecule in our DFT code, with a search for lower electronic states (14 atoms): 84 s on 8 vCPUs (AMD EPYC 9755).", "r²SCAN+rVV10 search for saddles and their ends in our DFT code, with the learned potential PET-MAD choosing the steps (78 atoms): 2,397 s on 16 vCPUs (AMD EPYC 9755).", "search for the lowest product with the learned potential PET-MAD and D3(BJ) (78 atoms): 213 s on 16 vCPUs (AMD EPYC).", "rev-vdW-DF2 single point in our DFT code, with a search for lower electronic states, 3 runs (64 to 78 atoms): 251 to 649 s each on 16 vCPUs (AMD EPYC, Intel Xeon).", "RPBE single point in our DFT code, with a search for lower electronic states, 3 runs (64 to 78 atoms): 260 to 696 s each on 16 vCPUs (AMD EPYC, Intel Xeon).", "rev-vdW-DF2 single point of a molecule in our DFT code, with a search for lower electronic states (14 atoms): 53 s on 8 vCPUs (Intel Xeon).", "RPBE single point of a molecule in our DFT code, with a search for lower electronic states (14 atoms): 27 s on 8 vCPUs (Intel Xeon).", "r²SCAN+rVV10 force constants by finite differences in our DFT code, 2 runs (64 to 78 atoms): 198 to 3,734 s each on 16 vCPUs (AMD EPYC).", "r²SCAN+rVV10 force constants by finite differences in our DFT code (14 atoms): 813 s on 8 vCPUs (Intel Xeon)."]}